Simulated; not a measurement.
{"formula": "Sn2IF3", "space_group": "Cmcm", "property": "dielectric response", "method": {"name": "r²SCAN perturbation theory, at 0 K", "program": "dft", "known_error": "In our tests against measurements, in r²SCAN, electronic permittivities of main-group and closed-shell compounds were typically 4% too high (65 crystals)."}, "notes": ["The indices and the reflectance, at normal incidence, hold well below the gap and above the vibrations, and the polarisability is by Clausius and Mossotti's relation. A single permittivity is a mean over directions, and the single index and the reflectance follow from the mean electronic permittivity. The principal indices are listed lowest first, and the birefringence is their spread.", "Tensors have x along a and y in the plane of a and b, and a Born tensor is that of the atom at its site's listed position, with a row for each direction of the field. An element's sites are numbered in the structure's order.", "The listed frequencies are harmonic, at Γ and transverse, with each degenerate set given once, and a negative one is imaginary. Stability away from Γ wasn't calculated.", "The values leave out spin–orbit coupling.", "The remaining notes are on the crystal's structure and ground state.", "The gap of a halide in r²SCAN is typically 25 to 35% too narrow, by our tests.", "With spin–orbit coupling a gap in r²SCAN is usually too narrow, so it needn't be nearer the real one than the gap without."], "values": {"static_permittivity": null, "electronic_permittivity": 4.57, "ionic_permittivity": null, "refractive_index": 2.14, "principal_refractive_indices": [1.998, 2.172, 2.238], "birefringence": 0.24, "reflectance_below_the_gap": 0.132, "electronic_polarisability_Å3_per_formula_unit": 17.9, "static_permittivity_tensor": null, "electronic_permittivity_tensor": [[5.01, 0, 0], [0, 3.99, 0], [0, 0, 4.72]], "born_charges_e": [{"site": "Sn", "mean": 3.56, "tensor": [[3.87, 0, 0], [0, 3.84, -0.07], [0, -0.47, 2.97]]}, {"site": "I", "mean": -1.8, "tensor": [[-2.2, 0, 0], [0, -1.19, 0], [0, 0, -2.0]]}, {"site": "F1", "mean": -1.59, "tensor": [[-0.63, 0, 0], [0, -1.26, 0], [0, 0, -2.89]]}, {"site": "F2", "mean": -1.87, "tensor": [[-2.46, 0, 0], [0, -2.61, -0.37], [0, -0.88, -0.53]]}], "infrared_active_frequencies_cm-1": [-40, 22, 46, 58, 88, 109, 156, 181, 184, 272, 289, 318, 380], "permittivity_that_each_adds": null, "other_optical_frequencies_cm-1": [-26, 20, 22, 51, 53, 56, 72, 92, 104, 139, 143, 158, 163, 165, 302, 305, 305, 322, 325, 385], "highest_polar_longitudinal_frequency_cm-1": 420}, "structure": {"cell": {"a": 4.311, "b": 14.168, "c": 9.055}, "sites": [["Sn", "8f", 0, 0.1416, 0.0382], ["I", "4c", 0, 0.4987, 0.25], ["F", "4c", 0, 0.2077, 0.25], ["F", "8f", 0, 0.2902, 0.5399]], "relaxed_in": "r²SCAN", "starting_structure": "a calculated one from the Materials Project"}, "ground_state": {"method": "r²SCAN", "program": "dft", "energy_above_hull_meV_per_atom": 0, "magnetic_order": "none"}, "notes_on_the_results": {"notes": ["The static permittivity is too unsure to count as a result. A vibration at Γ is imaginary, at 40i cm⁻¹, so in r²SCAN the crystal would distort, unless zero-point motion or heat holds it. The ions' response holds only at a minimum. Moving the atoms along the vibration at 40i cm⁻¹ would lower the space group to Ama2. From the electrons and the real vibrations alone, the static permittivity would be 18.8 along a, 18.2 along b and 21.6 along c, with a mean of 19.5. That leaves out a polar vibration that came out imaginary or at zero, so a real crystal's value may be far higher for a field along that vibration's dipole.", "The lowest optical vibration's kinetic energy is 43% Sn, 39% I and 18% F, and the highest one's 94% F.", "By site, the lowest vibration's kinetic energy is 43% Sn, 39% I and 17% F2.", "The structure's symmetry forbids piezoelectricity."]}, "run_times": {"this_property": ["r²SCAN DFPT Γ-point phonons, permittivity and Born charges with their ground state (12 atoms, 81 k-points, further k-points of its own for the field's response): 49 s on 16 vCPUs (AMD EPYC)."]}}